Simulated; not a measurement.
{"formula": "AgTe2F11", "space_group": "Ima2", "property": "band gap under pressure", "method": {"name": "r²SCAN, from cells of slightly less and more volume with the shape and atoms relaxed, at 0 K", "program": "dft", "known_error": "In our tests of r²SCAN on nine mostly stiff crystals without moments, the gap's dE/d ln V was on average 1.0 eV from the measured one and its dE/dP 7 meV per GPa, though a soft crystal's error per GPa can be many times that."}, "notes": ["The slopes leave out spin–orbit coupling, which can change them.", "The remaining notes are on the crystal's structure and ground state.", "r²SCAN puts Cu's and Ag's filled d levels too high, so such a compound's gap is typically 1 to 2 eV too narrow, and can close."], "caution": "Some of these results are doubtful; see the notes after them.", "structure": {"cell": {"a": 9.91, "b": 10.171, "c": 9.46}, "sites": [["Ag", "4a", 0, 0, 0], ["Te", "4b", 0.25, 0.1817, 0.4657], ["Te", "4b", 0.25, 0.7398, 0.2282], ["F", "4b", 0.25, 0.0422, 0.5888], ["F", "4b", 0.25, 0.172, 0.8503], ["F", "4b", 0.25, 0.6636, 0.8969], ["F", "8c", 0.1064, 0.6409, 0.3346], ["F", "8c", 0.115, 0.6259, 0.6741], ["F", "8c", 0.118, 0.1057, 0.3586], ["F", "8c", 0.1198, 0.2376, 0.0747]], "relaxed_in": "r²SCAN", "starting_structure": "a calculated one from the Alexandria database"}, "values": {"gap_slope_with_pressure_meV_per_GPa": null, "gap_slope_with_log_volume_eV": null, "least_direct_gap_slope_with_log_volume_eV": null, "hydrostatic_bulk_modulus_GPa": null}, "ground_state": {"method": "r²SCAN", "program": "dft", "energy_above_hull_meV_per_atom": 36, "band_gap_eV": 1.56, "band_gap_with_spin_orbit_eV": 1.53, "magnetic_order": "none"}, "notes_on_the_results": {"notes": ["Under pressure the structure rearranges, with atoms moving by up to 0.16 Å, so the numbers that follow may be far off, and don't count as results. With 2% less and more volume (steps of 0.02 in ln V), and the shape and atoms relaxed, the pressure changes by +0.23 and −0.21 GPa, which is a bulk modulus of 10.9 GPa. Each 1% of volume changes a by 0.62%, b by 0.11% and c by 0.27%. The r²SCAN gap changes by +51 meV when squeezed and by −61 meV when stretched. Those make no single slope. The squeezed side alone gives a dE/d ln V of −2.55 eV and the stretched side −3.03, and neither counts as a result. The least direct gap changes by +40 meV when squeezed and by −45 meV when stretched, so its dE/d ln V is −2.12 eV and its dE/dP is 194.3 meV per GPa.", "A small strain leads to a lower energy, so the structure may be unstable, and these results are for it with its symmetry kept."]}, "run_times": {"this_property": ["r²SCAN relaxation in a fixed cell, 8 runs (28 atoms, 96 k-points): from 33 s (1 step) to 2.3 min (9 steps) on 16 vCPUs (Intel Xeon), summing to 13 min.", "r²SCAN single point with band energies, 3 runs (28 atoms, 3×3×3 k-mesh, bands at 41 k-points): 13 to 36 s each on 16 vCPUs, summing to 78 s.", "Together these used 3.8 vCPU-hours."]}}